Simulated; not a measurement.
{"formula": "La3Zn11", "space_group": "Immm", "property": "optical response and colour of a metal", "method": {"name": "r²SCAN", "program": "dft", "known_error": "In our tests on 21 metals, its reflectance near 633 nm missed the measured one by 4 percentage points in the median, but by 19 to 28 in copper, TiN and AuAl₂, and in an earlier test by 38 in VN."}, "notes": ["The spectrum is that of independent particles, without local fields or spin–orbit coupling. The free electrons' damping isn't calculated, but taken as 0.1 eV. The transitions between bands are smeared by 0.1 eV, and their lifetimes, which would smooth peaks and dips, are left out.", "A reflectance is a flat surface's at normal incidence, and the colour is that of its mirror reflection in daylight. They and ε are means over polarisations. The film is free-standing and has that mean ε, and the sunlight is AM1.5G. The sphere is far smaller than the wavelength, and a value for a range is a mean over photon energy.", "r²SCAN misplaces the f levels of La, so the transitions from or to them are unreliable.", "The lowest plasmon is taken as the first energy at which ε₁ rises through zero with an ε₂ under 2, or under 5 if that zero is sharp. The strongest peak of energy loss can lie far higher. Over 8 eV ε₁ often grazes zero, so the plasmon can be many eV wide, and another zero could have counted. Its energy hasn't been tested against measurement."], "structure": {"cell": {"a": 4.503, "b": 8.867, "c": 13.509}, "sites": [["La", "2a", 0, 0, 0], ["La", "4i", 0, 0, 0.2963], ["Zn", "2d", 0.5, 0, 0.5], ["Zn", "4h", 0, 0.1829, 0.5], ["Zn", "8l", 0, 0.2823, 0.1382], ["Zn", "8l", 0, 0.358, 0.3443]], "relaxed_in": "r²SCAN", "starting_structure": "a calculated one, made by putting other elements into a structure from the Materials Project or the Crystallography Open Database and relaxing it with the learned potential PET-OMat"}, "values": {"unscreened_plasma_energy_of_free_electrons_eV": 3.08, "least_unscreened_plasma_energy_over_polarisations_eV": 2.56, "polarisation_of_plasmon_and_onset": "along a", "lowest_plasmon_eV": 12.45, "interband_onset_eV": null, "reflectance_percent": {"450 nm": 65, "550 nm": 65, "633 nm": 64, "650 nm": 63}, "permittivity_at_633_nm": {"ε1": -7.3, "ε2": 28}, "interband_ε2": {"0.5 eV": 88, "0.75 eV": 60, "1 eV": 45, "1.25 eV": 35, "1.5 eV": 31, "2 eV": 27, "3 eV": 10, "5 eV": 7.6}, "plasmonic_quality_−ε1/ε2_at_633_nm": 0.26, "colour_CIELAB": {"L*": 84, "a*": 0, "b*": 0, "C*": 0}, "sunlight_absorbed_by_an_opaque_piece_percent": 34, "daylight_through_a_10_nm_film_percent": 18, "width_of_hyperbolic_range_eV": 0.0, "absorption_of_a_small_sphere_in_water_um2_per_um3": {"400 to 700 nm": 14, "700 to 1350 nm": 4.3}, "mean_interband_ε2_from_800_to_2500_nm": 49}, "ground_state": {"method": "r²SCAN", "program": "dft", "energy_above_hull_meV_per_atom": 24, "magnetic_order": "none"}, "notes_on_the_results": {"notes": ["The free electrons' plasma energy is 3.08 eV (3.6 along a, 2.6 along b and 3.0 along c). The plasmon is given for light polarised along a, where the crystal conducts best. That polarisation's ε₁ first rises through zero at 4.02 eV, but with an ε₂ of 7.4 that is too damped to count as a plasmon. The lowest zero that is sharp, or has little loss, is the plasmon at 12.45 eV.", "For light polarised along a, the ε₂ of the transitions between bands is already over 1 at 0.3 eV, the lowest energy that is looked at, so no onset is given. A clear window, in which it stays under 1 just above the plasmon, is looked for only where the plasmon lies under 5 eV.", "At 633 nm, depending on the polarisation, it reflects 60% along a, 66% along b and 64% along c, a contrast of 6 points.", "The absorption of a small sphere of it in water has no strong, clear peak between 0.5 and 5 eV, but rises to 71 μm² per μm³ by 5 eV. The sphere's plasmon needs ε₁ near −3.5 and a small ε₂.", "From 0.60 eV to 0.91 eV, ε₁ is negative for one polarisation and positive for another, and that is the widest of several such stretches. But to count as hyperbolic it has to be larger in size than ε₂ in both, and no such range is 0.05 eV wide. Within that stretch it comes nearest at 0.76 eV, where ε is −36 + 61i along a, 10 + 64i along b and −14 + 60i along c."]}, "run_times": {"this_property": ["r²SCAN single point with independent-particle optics (14 atoms, 288 k-points, 144-point k-mesh for the optics, 198 bands, k·p interpolation between the k-points): 43 s on 16 vCPUs (AMD EPYC)."]}}